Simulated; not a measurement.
{"formula": "BiNbO4", "space_group": "C2", "property": "Bader charges", "method": {"name": "r²SCAN, with Bader's analysis of the density", "program": "our DFT code", "known_error": "In our tests on over 100 crystals, our DFT code's and VASP's mean charges of an element differed by 0.01 e in the median, and by about 0.3 e at most, in perchlorates, where our DFT code's match a calculation with all the electrons."}, "notes": ["A Bader charge is not an oxidation state: in a salt it's usually smaller, and in an alloy it also counts how the atoms share the space.", "Our own script averages the atoms' charges, and gives any maximum of the density on a bond between two like atoms of a non-metal or metalloid to those atoms.", "The values leave out spin–orbit coupling.", "The remaining notes are on the crystal's structure and ground state.", "With spin–orbit coupling a gap in r²SCAN is usually too narrow, so it needn't be nearer the real one than the gap without."], "caution": "The crystal's structure or ground state is in some doubt; see the notes after the results.", "structure": {"cell": {"a": 6.081, "b": 5.625, "c": 5.816, "beta": 111.22}, "sites": [["Bi", "2a", 0, 0, 0], ["Nb", "2b", 0, 0.3713, 0.5], ["O", "4c", 0.1348, 0.2892, 0.8487], ["O", "4c", 0.2472, 0.0778, 0.4513]], "relaxed_in": "r²SCAN", "starting_structure": "a calculated one from the Alexandria database"}, "values": {"mean_charges_e": {"Bi": 2.04, "Nb": 2.81, "O": -1.21}, "mean_basin_volumes_Å3": {"Bi": 20.3, "Nb": 9.8, "O": 15.6}}, "ground_state": {"method": "r²SCAN", "program": "our DFT code", "energy_above_hull_meV_per_atom": 105, "magnetic_order": "none"}, "notes_on_the_results": {"notes": ["The remaining notes are on the crystal's structure and ground state.", "The crystal lies 105 meV per atom above another structure of this formula, a measured one (COD 1532718) in space group Pnna.", "Without spin–orbit coupling, a wide gap in r²SCAN of an oxide of Bi is typically within about 10% of the measured edge of absorption."]}, "run_times": {"this_property": ["Our DFT code, r²SCAN single point with Bader charges (6 atoms, 484 k-points): 16 s on 4 vCPUs (AMD EPYC)."]}}